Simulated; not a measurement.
{"formula": "LaY5S6", "space_group": "C2/m", "property": "relaxed structure and formation energy", "method": {"name": "r²SCAN", "program": "dft", "known_error": "On compounds other than oxides and halides in our tests, it missed measured formation enthalpies by 0.06 eV per atom and volumes by 1.6% on average. Its competing phases and elements may have used one too. Put on one zero, their energies agreed within 0.13 meV per atom in nine of ten, but about one magnetic run in fifty ended in another state."}, "notes": ["A learned potential took the relaxation's first steps, and DFT finished it. No distortion of lower symmetry was looked for, except any that an order of spins or orbitals brings, so the crystal may be unstable against one.", "The hull is built from a list of measured and predicted phases of these elements, in the same method. Most of those were relaxed by a learned potential and then loosely by DFT, which in a few left the potential's cell as it was.", "In our tests the cohesive energies of 22 transition metals missed by 0.4 eV per atom on average, and a compound carries its elements' errors in proportion.", "The states at the Fermi level are averaged over about 0.1 eV.", "A label such as Y1 counts that element's sites, in the structure's order.", "The formation energy is relative to double hcp La, hcp Y (ferromagnetic in r²SCAN, unlike the real metal; the moments lower that metal by about 40 meV per Y atom) and orthorhombic S₈.", "Our list of phases has no other structure of this formula, so none was compared."], "structure": {"cell": {"a": 6.844, "b": 11.863, "c": 6.841, "beta": 109.5}, "sites": [["La", "2a", 0, 0, 0], ["Y", "2d", 0, 0.5, 0.5], ["Y", "4g", 0, 0.3338, 0], ["Y", "4h", 0, 0.1623, 0.5], ["S", "4i", 0.2599, 0, 0.7456], ["S", "8j", 0.2418, 0.3273, 0.7423]], "relaxed_in": "r²SCAN", "before_relaxation": {"source": "a calculated one from the Alexandria database", "space_group": "C2/m", "cell": {"a": 6.846, "b": 11.899, "c": 6.856, "beta": 109.56}, "sites": [["La", "2a", 0, 0, 0], ["Y", "2d", 0, 0.5, 0.5], ["Y", "4g", 0, 0.3332, 0], ["Y", "4h", 0, 0.1629, 0.5], ["S", "4i", 0.2592, 0, 0.7462], ["S", "8j", 0.2423, 0.3281, 0.7429]]}}, "values": {"formation_energy_eV_per_atom": -2.283, "energy_above_hull_meV_per_atom": 11, "cohesive_energy_eV_per_atom": 5.81, "band_gap_eV": 0.0, "states_at_fermi_level_per_eV_per_atom": 0.48, "unenhanced_sommerfeld_coefficient_mJ_per_K2_per_mol_of_atoms": 1.13, "density_g_per_cm3": 4.92, "volume_Å3_per_atom": 21.82, "magnetic_order": "none", "dimensions_of_bonding": 3, "is_polar": false, "nearest_neighbours_Å": {"Y–S": 2.71, "La–S": 2.87}, "neighbours": {"La": "6 S (2 at 2.87 and 4 at 2.89 Å) [LaS₆ octahedron]", "Y1": "6 S (2 at 2.71 and 4 at 2.80 Å) [YS₆ octahedron, angles 86 to 94°]", "Y2": "6 S (2 at 2.78 and 4 at 2.79 Å) [YS₆ octahedron]", "Y3": "6 S (2 at 2.74, 2 at 2.77 and 2 at 2.80 Å) [YS₆ octahedron, angles 87 to 94°]", "S1": "5 Y (1 at 2.71, 2 at 2.77 and 2 at 2.78 Å) and 1 La at 2.87 Å", "S2": "5 Y (1 at 2.74, 2 at 2.79 and 2 at 2.80 Å) and 1 La at 2.89 Å"}, "shortest_distances_of_other_pairs_Å": {"Y–Y": 3.85, "La–Y": 3.93}, "lowest_mixture_of_other_formulas": [{"formula": "YS", "space_group": "Fm-3m", "share_of_atoms": 0.5, "formation_energy_eV_per_atom": -2.264, "structure_is_from": "the Materials Project"}, {"formula": "LaY2S3", "space_group": "P-3m1", "share_of_atoms": 0.5, "formation_energy_eV_per_atom": -2.325, "structure_is_from": "OQMD"}], "energy_above_that_mixture_meV_per_atom": 11}, "notes_on_the_results": {"notes": ["Through its 6 S, La shares edges with 12 Y, and corners with 6 Y. Through their 6 S, Y1 and Y3 each share edges with 2 La and 10 Y, and corners with 2 La and 4 Y (Y–S–Y 175 to 176°). Through its 6 S, Y2 shares edges with 3 La and 9 Y, and corners with 6 Y (Y–S–Y 175 to 176°).", "The relaxed crystal is itself among the listed phases, one from Alexandria.", "No lower state came from starting with parallel spins."]}, "run_times": {"relaxation_and_ground_state": ["The learned potential PET-MAD, first guess at the structure, which DFT may not use (12 atoms): 8 s on 4 vCPUs (Intel Xeon).", "r²SCAN single point, 2 runs (12 atoms): 12 s (5×5×5 k-mesh, light settings) and 13 s (36 k-points, spin-polarised) on 4 vCPUs (AMD EPYC).", "r²SCAN single point, 3 runs (12 atoms): from 8 s (5×5×5 k-mesh, spin-polarised, light settings) to 17 s (360 k-points) on 16 vCPUs (AMD EPYC), summing to 35 s.", "r²SCAN relaxation, 2 runs (12 atoms, 4 steps): 12 s (160 k-points) and 21 s (360 k-points) on 16 vCPUs (AMD EPYC).", "r²SCAN single point with band energies (12 atoms, 192 k-points, bands at 272 k-points): 18 s on 16 vCPUs (AMD EPYC).", "Together these used 25 vCPU-minutes."]}}